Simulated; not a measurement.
{"formula": "C4H8Br2N4Zn", "space_group": "P2_1/c", "property": "relaxed structure and formation energy", "method": {"name": "r²SCAN+rVV10", "program": "dft", "known_error": "On molecular and organic crystals with hydrogen in our tests, none with a Hubbard U, it put 14 formation energies 0.1 eV per atom below their measured enthalpies, and made volumes 5% too small, on average. Its competing phases and elements may have used any of our builds. Put on one zero, their energies agreed within 0.13 meV per atom in nine of ten, but about one magnetic run in fifty ended in another state."}, "notes": ["The hull is built from a list of measured and predicted phases of these elements, in the same method. Most of those were relaxed by a learned potential and then loosely by DFT, which in a few left the potential's cell as it was.", "The formation energy leaves out zero-point energy, which matters with so much hydrogen, and in our tests those of compounds rich in N–H bonds lay 0.06 to 0.19 eV per atom below their measured enthalpies.", "The cohesive energy is relative to free atoms, and not to free molecules.", "An organic compound can lie far above the hull and still keep, since its bonds change only over high barriers.", "The groups are judged by their atoms' distances, and leave out bonds to metals.", "A label such as C1 counts that element's sites, in the structure's order.", "The formation energy is relative to hcp Zn, graphite, N₂ molecules, H₂ molecules and solid Br₂.", "Our list of phases has no other structure of this formula, so none was compared.", "In a crystal of molecules, the gap in r²SCAN+rVV10 was typically 35 to 45% narrower than by G₀W₀ in our tests."], "values": {"formation_energy_eV_per_atom": -0.243, "energy_above_hull_meV_per_atom": 197, "cohesive_energy_eV_per_atom": 4.1, "band_gap_eV": 4.77, "gap_is_direct": true, "least_direct_gap_eV": 4.77, "density_g_per_cm3": 2.39, "volume_Å3_per_atom": 12.35, "magnetic_order": "none", "covalent_groups_of_non_metals_per_formula_unit": {"C4H8N4": 1}, "dimensions_of_bonding": 0, "is_polar": false, "nearest_neighbours_Å": {"N–H": 1.02, "C–H": 1.09, "C–N": 1.32, "Zn–N": 2.01, "Zn–Br": 2.36}, "neighbours": {"Zn": "2 N at 2.01 and 2.02 Å (107° apart) and 2 Br at 2.36 and 2.38 Å [ZnN₂Br₂ tetrahedron]", "C1 and C4": "3 H at 1.09 Å and 1 C at 1.47 Å", "C2 and C3": "2 N at 1.32 to 1.36 Å and 1 C at 1.47 Å", "N1 and N2": "1 C at 1.32 Å, 1 N at 1.38 Å (C–N–N 108°) and 1 Zn at 2.01 to 2.02 Å", "N3": "2 C at 1.36 Å and 1 N at 1.39 Å", "N4": "2 H at 1.02 Å (108° apart) and 1 N at 1.39 Å", "H1, H2, H3, H4, H6 and H7": "1 C at 1.09 Å", "H5": "1 N at 1.02 Å, facing 1 Br at 2.77 Å (N–H···Br 124°)", "H8": "1 N at 1.02 Å, facing 1 Br at 2.71 Å (N–H···Br 149°)", "Br1 and Br2": "1 Zn at 2.36 to 2.38 Å"}, "shortest_distances_of_other_pairs_Å": {"Zn–Zn": 3.74}, "lowest_mixture_of_other_formulas": [{"formula": "Zn(NH3)2Br2", "space_group": "Pnma", "share_of_atoms": 0.579, "formation_energy_eV_per_atom": -0.655, "structure_is_by_analogy": true}, {"formula": "C3H6N6", "space_group": "P2_1/c", "share_of_atoms": 0.263, "formation_energy_eV_per_atom": -0.23}, {"formula": "C", "share_of_atoms": 0.158}], "energy_above_that_mixture_meV_per_atom": 197}, "structure": {"cell": {"a": 6.929, "b": 12.441, "c": 10.996, "beta": 98.15}, "sites": [["Zn", "4e", 0.0913, 0.1023, 0.3973], ["C", "4e", 0.1764, 0.5304, 0.3798], ["C", "4e", 0.2061, 0.0249, 0.7658], ["C", "4e", 0.3476, 0.1229, 0.6374], ["C", "4e", 0.4908, 0.1928, 0.5894], ["N", "4e", 0.1119, 0.01, 0.6546], ["N", "4e", 0.2003, 0.0718, 0.5739], ["N", "4e", 0.3509, 0.0967, 0.7577], ["N", "4e", 0.483, 0.1296, 0.8576], ["H", "4e", 0.0397, 0.5747, 0.3671], ["H", "4e", 0.1769, 0.028, 0.9538], ["H", "4e", 0.2964, 0.5866, 0.4059], ["H", "4e", 0.4217, 0.2331, 0.0521], ["H", "4e", 0.3863, 0.5944, 0.65], ["H", "4e", 0.3909, 0.7131, 0.838], ["H", "4e", 0.449, 0.6511, 0.9842], ["H", "4e", 0.4988, 0.2108, 0.8508], ["Br", "4e", 0.0637, 0.7283, 0.6104], ["Br", "4e", 0.3441, 0.0967, 0.2724]], "relaxed_in": "r²SCAN+rVV10", "before_relaxation": {"source": "a measured one from the Crystallography Open Database", "space_group": "P2_1/c", "cell": {"a": 7.034, "b": 12.629, "c": 11.456, "beta": 99.95}, "sites": [["Zn", "4e", 0.0873, 0.1026, 0.4016], ["C", "4e", 0.1826, 0.5313, 0.3682], ["C", "4e", 0.2112, 0.0235, 0.7585], ["C", "4e", 0.3381, 0.1275, 0.6395], ["C", "4e", 0.4693, 0.2032, 0.5963], ["N", "4e", 0.1154, 0.0092, 0.6515], ["N", "4e", 0.1952, 0.0752, 0.5747], ["N", "4e", 0.3486, 0.0972, 0.7543], ["N", "4e", 0.4816, 0.1302, 0.8525], ["H", "4e", 0.0816, 0.5828, 0.3497], ["H", "4e", 0.1474, 0.0195, 0.9232], ["H", "4e", 0.3002, 0.566, 0.4031], ["H", "4e", 0.3952, 0.2423, 0.0511], ["H", "4e", 0.408, 0.619, 0.666], ["H", "4e", 0.4473, 0.7343, 0.8374], ["H", "4e", 0.4544, 0.6668, 0.9528], ["H", "4e", 0.48, 0.197, 0.839], ["Br", "4e", 0.0582, 0.7291, 0.6124], ["Br", "4e", 0.3394, 0.0865, 0.2907]]}}, "measured": ["Measured at an unlisted temperature: a = 7.034 Å, b = 12.629 Å, c = 11.456 Å and β = 99.95° (Zhu et al., Acta Crystallographica E, 2011; COD 2231000). The relaxed volume is 6.4% smaller. In the measured cell, the relaxed fractional coordinates put every atom but H within 0.26 Å of its measured place, and every H within 0.48 Å. A measured place of H is often rough, above all where it was found with X-rays, which hardly see H and put it too near the atom that it is bonded to."], "notes_on_the_results": {"notes": ["DFT reaches this structure both by itself and after a learned potential has taken the relaxation's first steps. No distortion of lower symmetry was looked for, except any that an order of spins or orbitals brings, so the crystal may be unstable against one.", "Its volume ends 6% smaller than in the measured structure from which it began. The calculation leaves out thermal and zero-point expansion.", "The strongest bonds, judged by their lengths, form separate Zn₂C₈N₈H₁₆Br₄ groups, and the shortest contact between those is H–H at 2.37 Å. Between atoms other than H it is N–Br at 3.25 Å.", "No moments survive from a start with parallel spins.", "The band gap is direct, at Γ. The conduction bands are as low at the zone-boundary point k = (0, 0.5, 0), to within 0.01 eV. Here k is in the reciprocal axes of the conventional cell."]}, "run_times": {"relaxation_and_ground_state": ["The learned potential PET-MAD, first guess at the structure, which DFT may not use (76 atoms): 38 s on 4 vCPUs (AMD EPYC).", "r²SCAN+rVV10 single point, 2 runs (76 atoms, 12 k-points, spin-polarised): 22 to 30 s each on 16 vCPUs (Intel Xeon).", "r²SCAN+rVV10 relaxation, 3 runs (76 atoms): from 22 s (6 k-points, 11 steps) to 44 s (12 k-points, 12 steps) on 16 vCPUs, summing to 94 s.", "r²SCAN+rVV10 single point with band energies, 3 runs (76 atoms, 12 k-points): from 14 s (bands at 12 k-points) to 33 s (bands at 55 k-points) on 16 vCPUs, summing to 65 s.", "Together these used 59 vCPU-minutes."]}}